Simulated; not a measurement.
{"formula": "Sc2HfRh3Ge3", "space_group": "Amm2", "property": "Bader charges", "method": {"name": "r²SCAN, with Bader's analysis of the density", "program": "our DFT code", "known_error": "In our tests on over 100 crystals, our DFT code's and VASP's mean charges of an element differed by 0.01 e in the median, and by about 0.3 e at most, in perchlorates, where our DFT code's match a calculation with all the electrons."}, "notes": ["Sites are numbered by element in the order of the structure's list, and are given only where an element's atoms differ by 0.05 e or more.", "A Bader charge is not an oxidation state: in a salt it's usually smaller, and in an alloy it also counts how the atoms share the space.", "Our own script averages the atoms' charges, and gives any maximum of the density on a bond between two like atoms of a non-metal or metalloid to those atoms.", "Electrons between the atoms, as in an electride, count as an atom's unless the density has a maximum there.", "The values leave out spin–orbit coupling."], "structure": {"cell": {"a": 3.863, "b": 11.476, "c": 6.643}, "sites": [["Sc", "4d", 0, 0.2111, 0], ["Hf", "2a", 0, 0, 0.3671], ["Rh", "2b", 0.5, 0, 0.0348], ["Rh", "4e", 0.5, 0.1209, 0.6637], ["Ge", "2a", 0, 0, 0.7906], ["Ge", "4e", 0.5, 0.1677, 0.288]], "relaxed_in": "r²SCAN", "starting_structure": "a calculated one from the Open Quantum Materials Database"}, "values": {"mean_charges_e": {"Sc": 1.6, "Hf": 1.69, "Rh": -0.9, "Ge": -0.73}, "charges_of_unlike_sites_e": {"Ge1": -0.14, "Ge2": -1.02}, "mean_basin_volumes_Å3": {"Sc": 10.6, "Hf": 13.8, "Rh": 19.4, "Ge": 18.0}}, "ground_state": {"method": "r²SCAN", "program": "our DFT code", "energy_above_hull_meV_per_atom": 0, "magnetic_order": "none"}, "run_times": {"this_property": ["Our DFT code, r²SCAN single point with Bader charges (9 atoms, 648 k-points): 55 s on 4 vCPUs (AMD EPYC)."]}}